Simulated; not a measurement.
{"formula": "VFePd2", "space_group": "P4/mmm", "property": "relaxed structure and formation energy", "method": {"name": "r²SCAN", "program": "dft", "known_error": "On magnetic metals in our tests, it missed measured formation enthalpies by 0.08 eV per atom and volumes by 2% on average. Its competing phases and elements may have used any of our builds. Put on one zero, their energies agreed within 0.13 meV per atom in nine of ten, but about one magnetic run in fifty ended in another state."}, "notes": ["A learned potential took the relaxation's first steps, and DFT finished it. No distortion of lower symmetry was looked for, except any that an order of spins or orbitals brings, so the crystal may be unstable against one.", "The hull is built from a list of measured and predicted phases of these elements, in the same method. Most of those were relaxed by a learned potential and then loosely by DFT, which in a few left the potential's cell as it was.", "In our tests the cohesive energies of 22 transition metals missed by 0.4 eV per atom on average, and a compound carries its elements' errors in proportion.", "The states at the Fermi level are averaged over about 0.1 eV.", "The formation energy is relative to bcc V, ferromagnetic bcc Fe and fcc Pd (ferromagnetic in r²SCAN, unlike the real metal; the moments lower that metal by about 10 meV per Pd atom).", "Our list of phases has no other structure of this formula, so none was compared.", "r²SCAN puts the magnetic metals Cr, Fe and Co too low in energy beside many of their compounds, so one that has been made can seem unstable, most of all where that element is among its competing phases. In our tests, the formation energies of CoSb, Co₂P, Zr₂Co, HfCo₂, FeGe, FeSi and Cr₃Si lay about 0.1 to 0.2 eV per atom above measured ones, but those of Pt's alloys with Cr or Fe (CrPt₃, FePt, FePt₃ and Fe₃Pt) lay about as far below.", "r²SCAN can give a metal moments that are too large, or that the real one lacks, and can choose the wrong order."], "structure": {"cell": {"a": 3.833, "c": 3.818}, "sites": [["V", "1a", 0, 0, 0], ["Fe", "1c", 0.5, 0.5, 0], ["Pd", "2e", 0, 0.5, 0.5]], "relaxed_in": "r²SCAN", "before_relaxation": {"source": "a calculated one from the Alexandria database", "space_group": "P4/mmm", "cell": {"a": 3.836, "c": 3.83}, "sites": [["V", "1a", 0, 0, 0], ["Fe", "1c", 0.5, 0.5, 0], ["Pd", "2e", 0, 0.5, 0.5]]}}, "values": {"formation_energy_eV_per_atom": -0.238, "energy_above_hull_meV_per_atom": 5, "cohesive_energy_eV_per_atom": 4.62, "band_gap_eV": 0.0, "states_at_fermi_level_per_eV_per_atom": 0.6, "unenhanced_sommerfeld_coefficient_mJ_per_K2_per_mol_of_atoms": 1.4, "density_g_per_cm3": 9.46, "volume_Å3_per_atom": 14.02, "magnetic_order": "ferrimagnetic", "kind_of_order_is_decided_in_this_method": true, "net_moment_μB_per_formula_unit": 0.77, "dimensions_of_bonding": 3, "is_polar": false, "nearest_neighbours_Å": {"Fe–Pd": 2.7, "V–Pd": 2.7}, "neighbours": {"V": "8 Pd at 2.70 Å and 4 Fe at 2.71 Å [cuboctahedron]", "Fe": "8 Pd at 2.70 Å and 4 V at 2.71 Å [cuboctahedron]", "Pd": "4 V at 2.70 Å, 4 Fe at 2.70 Å and 4 Pd at 2.71 Å [cuboctahedron]"}, "shortest_distances_of_other_pairs_Å": {"V–V": 3.82, "Fe–Fe": 3.82}, "lowest_mixture_of_other_formulas": [{"formula": "VPd2", "space_group": "Immm", "share_of_atoms": 0.609, "formation_energy_eV_per_atom": -0.314, "structure_is_from": "the Materials Project"}, {"formula": "VFe7", "space_group": "I4/mmm", "share_of_atoms": 0.25, "formation_energy_eV_per_atom": -0.08, "structure_is_from": "our own calculations"}, {"formula": "VFe2Pd6", "space_group": "Fmmm", "share_of_atoms": 0.141, "formation_energy_eV_per_atom": -0.229, "structure_is_from": "Alexandria"}], "energy_above_that_mixture_meV_per_atom": 5}, "run_times": {"relaxation_and_ground_state": ["The learned potential PET-OMat, first guess at the structure, which DFT may not use (4 atoms): 11 s on 4 vCPUs (AMD EPYC).", "r²SCAN single point (4 atoms, 150 k-points, spin-polarised): 42 s on 4 vCPUs (AMD EPYC).", "r²SCAN relaxation (4 atoms, 686 k-points, spin-polarised, 6 steps): 18 s on 4 vCPUs (AMD EPYC).", "r²SCAN relaxation, 2 runs (spin-polarised): 12 s (4 atoms, 3,456 k-points, 4 steps) and 22 s (8 atoms, 7×7×7 k-mesh, 10 steps) on 16 vCPUs (AMD EPYC).", "r²SCAN single point, 11 runs (light settings): from 6 s (4 atoms, 700 k-points) to 29 s (8 atoms, 384 k-points, spin-polarised) on 4 vCPUs (AMD EPYC), summing to 3.1 min.", "r²SCAN single point (8 atoms, 9×9×9 k-mesh, spin-polarised): 14 s on 16 vCPUs (AMD EPYC).", "r²SCAN single point with band energies (4 atoms, 3,456 k-points, bands at 322 k-points, spin-polarised): 13 s on 16 vCPUs (AMD EPYC).", "Together these used 34 vCPU-minutes."]}}